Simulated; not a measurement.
{"series": "Fe adatoms on faces of Ag", "what_changes": "the face", "about": "These values are gathered from the members' own records, and the series may have further members that aren't given here. A pair of members is compared in the methods that have both. The methods disagree on it if two put it in opposite orders, each by more than any stated margin, and it's otherwise too close to tell if one is within that margin. Signs are counted likewise. A percentage is null where the mean size is within the margin. Agreement between methods doesn't show that they're right.", "quantities": [{"quantity": "barrier for hopping, in the easiest direction, in eV", "methods_and_checks": ["Plane-wave PAW in the DFT code. Sites and paths were searched on a learned potential that was corrected to each member's first method, and were converged in every semilocal one, while any hybrid's values are single points. A barrier for hopping is the highest saddle on the lowest route that was found from the adatom's lowest site to a copy of it, less that site's energy. On flat faces, mostly of metals, r²SCAN+rVV10's barriers have a median error of 26% against 87 measurements, which misses our mark of 20%."], "members": [{"member": "Ag(100)", "r²SCAN+rVV10": 0.609, "PBEsol": 0.791, "RPBE": 0.58}, {"member": "Ag(110)", "r²SCAN+rVV10": 0.36, "PBEsol": 0.367, "RPBE": 0.301}, {"member": "Ag(111)", "r²SCAN+rVV10": 0.085, "PBEsol": 0.082, "RPBE": 0.072}], "agreement": {"margin": 0.02, "all methods": {"on_each_member's_sign": {"agree": 3, "disagree": 0}, "on_each_pair's_order": {"agree": 3, "disagree": 0}}, "PBEsol against r²SCAN+rVV10": {"on_each_member's_sign": {"agree": 3, "disagree": 0}, "on_each_pair's_order": {"agree": 3, "disagree": 0}, "mean_difference": 0.062, "mean_absolute_difference_as_percent_of_the_mean_size": 18.2, "mean_absolute_difference_in_changes_between_members_as_percent_of_their_mean_size": 35.3}, "RPBE against r²SCAN+rVV10": {"on_each_member's_sign": {"agree": 3, "disagree": 0}, "on_each_pair's_order": {"agree": 3, "disagree": 0}, "mean_difference": -0.0337, "mean_absolute_difference_as_percent_of_the_mean_size": 9.6, "mean_absolute_difference_in_changes_between_members_as_percent_of_their_mean_size": 8.8}}}, {"quantity": "barrier for exchange with a surface atom, in eV", "methods_and_checks": ["Plane-wave PAW in the DFT code. Sites and paths were searched on a learned potential that was corrected to each member's first method, and were converged in every semilocal one, while any hybrid's values are single points. In an exchange the adatom takes a surface atom's place, and that atom becomes the adatom. On flat faces, mostly of metals, r²SCAN+rVV10's barriers have a median error of 26% against 87 measurements, which misses our mark of 20%."], "members": [{"member": "Ag(100)", "r²SCAN+rVV10": 0.443, "PBEsol": 0.499, "RPBE": 0.268}, {"member": "Ag(110)", "r²SCAN+rVV10": 0.337, "PBEsol": 0.345, "RPBE": 0.258}], "agreement": {"margin": 0.02, "all methods": {"on_each_member's_sign": {"agree": 2, "disagree": 0}, "on_each_pair's_order": {"agree": 0, "disagree": 0, "too_close_to_tell": 1}}, "PBEsol against r²SCAN+rVV10": {"on_each_member's_sign": {"agree": 2, "disagree": 0}, "on_each_pair's_order": {"agree": 1, "disagree": 0}, "mean_difference": 0.032, "mean_absolute_difference_as_percent_of_the_mean_size": 8.2, "mean_absolute_difference_in_changes_between_members_as_percent_of_their_mean_size": 45.3}, "RPBE against r²SCAN+rVV10": {"on_each_member's_sign": {"agree": 2, "disagree": 0}, "on_each_pair's_order": {"agree": 0, "disagree": 0, "too_close_to_tell": 1}, "mean_difference": -0.127, "mean_absolute_difference_as_percent_of_the_mean_size": 32.6, "mean_absolute_difference_in_changes_between_members_as_percent_of_their_mean_size": 90.6}}}, {"quantity": "adsorption energy, in eV", "methods_and_checks": ["Plane-wave PAW in the DFT code. Sites and paths were searched on a learned potential that was corrected to each member's first method, and were converged in every semilocal one, while any hybrid's values are single points. An adsorption energy is from the clean slab and the free atom, and is negative where the atom binds. Against 26 measured adsorption energies of metal atoms, nearly all on metals, r²SCAN+rVV10's median error is 26% (0.53 eV; always guessing the measured median gives 15%), and it binds too strongly in 21. That misses our mark of 10%."], "members": [{"member": "Ag(100)", "r²SCAN+rVV10": -2.619, "PBEsol": -3.004, "RPBE": -2.03}, {"member": "Ag(110)", "r²SCAN+rVV10": -3.125, "PBEsol": -3.442, "RPBE": -2.395}, {"member": "Ag(111)", "r²SCAN+rVV10": -2.423, "PBEsol": -2.692, "RPBE": -1.798}], "agreement": {"margin": 0.02, "all methods": {"on_each_member's_sign": {"agree": 3, "disagree": 0}, "on_each_pair's_order": {"agree": 3, "disagree": 0}}, "PBEsol against r²SCAN+rVV10": {"on_each_member's_sign": {"agree": 3, "disagree": 0}, "on_each_pair's_order": {"agree": 3, "disagree": 0}, "mean_difference": -0.324, "mean_absolute_difference_as_percent_of_the_mean_size": 11.9, "mean_absolute_difference_in_changes_between_members_as_percent_of_their_mean_size": 16.5}, "RPBE against r²SCAN+rVV10": {"on_each_member's_sign": {"agree": 3, "disagree": 0}, "on_each_pair's_order": {"agree": 3, "disagree": 0}, "mean_difference": 0.648, "mean_absolute_difference_as_percent_of_the_mean_size": 23.8, "mean_absolute_difference_in_changes_between_members_as_percent_of_their_mean_size": 20.1}}}]}